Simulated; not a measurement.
{"formula": "Cu9Ag", "space_group": "P4/mmm", "property": "relaxed structure and formation energy", "method": {"name": "r²SCAN", "program": "dft", "known_error": "On alloys and other crystals with few anions or none in our tests, it missed measured formation enthalpies by 0.05 eV per atom and volumes by 1.5% on average. Its competing phases and elements may have used any of our builds. Put on one zero, their energies agreed within 0.13 meV per atom in nine of ten, but about one magnetic run in fifty ended in another state."}, "notes": ["A learned potential took the relaxation's first steps, and DFT finished it. No distortion of lower symmetry was looked for, except any that an order of spins or orbitals brings, so the crystal may be unstable against one.", "The hull is built from a list of measured and predicted phases of these elements, in the same method. Most of those were relaxed by a learned potential and then loosely by DFT, which in a few left the potential's cell as it was.", "In our tests the cohesive energies of 22 transition metals missed by 0.4 eV per atom on average, and a compound carries its elements' errors in proportion.", "The states at the Fermi level are averaged over about 0.1 eV.", "A label such as Cu1 counts that element's sites, in the structure's order.", "The formation energy is relative to fcc Cu and fcc Ag."], "structure": {"cell": {"a": 2.607, "c": 17.754}, "sites": [["Cu", "1a", 0, 0, 0], ["Cu", "2g", 0, 0, 0.1926], ["Cu", "2g", 0, 0, 0.3849], ["Cu", "2h", 0.5, 0.5, 0.0963], ["Cu", "2h", 0.5, 0.5, 0.2889], ["Ag", "1d", 0.5, 0.5, 0.5]], "relaxed_in": "r²SCAN", "before_relaxation": {"source": "a calculated one from the Open Quantum Materials Database", "space_group": "P4/mmm", "cell": {"a": 2.642, "c": 17.838}, "sites": [["Cu", "1a", 0, 0, 0], ["Cu", "2g", 0, 0, 0.1938], ["Cu", "2g", 0, 0, 0.3857], ["Cu", "2h", 0.5, 0.5, 0.097], ["Cu", "2h", 0.5, 0.5, 0.2899], ["Ag", "1d", 0.5, 0.5, 0.5]]}}, "values": {"formation_energy_eV_per_atom": 0.042, "energy_above_hull_meV_per_atom": 42, "cohesive_energy_eV_per_atom": 3.75, "band_gap_eV": 0.0, "states_at_fermi_level_per_eV_per_atom": 0.28, "unenhanced_sommerfeld_coefficient_mJ_per_K2_per_mol_of_atoms": 0.67, "density_g_per_cm3": 9.36, "volume_Å3_per_atom": 12.06, "magnetic_order": "none", "dimensions_of_bonding": 3, "is_polar": false, "nearest_neighbours_Å": {"Cu–Cu": 2.51, "Ag–Ag": 2.61}, "neighbours": {"Cu1": "12 Cu (8 at 2.51 and 4 at 2.61 Å) [cuboctahedron]", "Cu2": "12 Cu (8 at 2.51 and 4 at 2.61 Å) [cuboctahedron]", "Cu3": "8 Cu (4 at 2.51 and 4 at 2.61 Å) and 4 Ag at 2.75 Å [cuboctahedron]", "Cu4": "12 Cu (8 at 2.51 and 4 at 2.61 Å) [cuboctahedron]", "Cu5": "12 Cu (8 at 2.51 and 4 at 2.61 Å) [cuboctahedron]", "Ag": "4 Ag at 2.61 Å and 8 Cu at 2.75 Å [cuboctahedron]"}, "lowest_mixture_of_other_formulas": [{"formula": "Cu", "share_of_atoms": 0.9}, {"formula": "Ag", "share_of_atoms": 0.1}], "energy_above_that_mixture_meV_per_atom": 42}, "notes_on_the_results": {"notes": ["Another structure of this formula, one from OQMD in space group Pmmm, lies 1 meV per atom above the crystal, which counts as a tie, and has nearly the same volume.", "No lower state came from starting with parallel spins."]}, "run_times": {"relaxation_and_ground_state": ["The learned potential PET-MAD, first guess at the structure, which DFT may not use (10 atoms): 17 s on 4 vCPUs (AMD EPYC).", "r²SCAN single point, 5 runs (10 atoms): from 10 s (72 k-points, spin-polarised) to 24 s (676 k-points) on 4 vCPUs (Intel Xeon), summing to 86 s.", "r²SCAN relaxation, 2 runs (10 atoms): 7 s (392 k-points, 6 steps) and 26 s (676 k-points, 7 steps) on 16 vCPUs.", "r²SCAN single point with band energies (10 atoms, 484 k-points, bands at 214 k-points): 17 s on 16 vCPUs (Intel Xeon).", "Together these used 20 vCPU-minutes."]}}